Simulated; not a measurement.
{"formula": "SrMg30ZnO32", "space_group": "P4/mmm", "property": "band gap", "method": {"name": "HSE06, without phonons or spin–orbit coupling, but for the values that name the coupling", "program": "dft", "known_error": "In our tests on crystals other than halides to which it gave 4 to 6 eV, HSE06 missed 14 measured band gaps by 0.4 eV on average, nearly always too narrow, and 28 edges of absorption by as much, either way."}, "notes": ["Whether the gap is direct is left open, since the calculated cell is nearly 32 copies of a smaller one, whose bands it folds together."], "values": {"band_gap_eV": 5.66, "gap_type": null, "least_direct_gap_eV": null, "band_gap_with_spin_orbit_eV": 5.66}, "structure": {"cell": {"a": 8.511, "c": 8.476}, "sites": [["Sr", "1a", 0, 0, 0], ["Mg", "1c", 0.5, 0.5, 0], ["Mg", "1d", 0.5, 0.5, 0.5], ["Mg", "2e", 0, 0.5, 0.5], ["Mg", "2f", 0, 0.5, 0], ["Mg", "4j", 0.2551, 0.2551, 0], ["Mg", "4k", 0.2504, 0.2504, 0.5], ["Mg", "8s", 0.2561, 0, 0.2554], ["Mg", "8t", 0.2506, 0.5, 0.2507], ["Zn", "1b", 0, 0, 0.5], ["O", "2g", 0, 0, 0.2707], ["O", "2h", 0.5, 0.5, 0.2508], ["O", "4i", 0, 0.5, 0.2529], ["O", "4l", 0.2702, 0, 0], ["O", "4m", 0.2589, 0, 0.5], ["O", "4n", 0.2538, 0.5, 0], ["O", "4o", 0.2516, 0.5, 0.5], ["O", "8r", 0.2496, 0.2496, 0.2499]], "relaxed_in": "r²SCAN", "starting_structure": "a calculated one from the Materials Project"}, "ground_state": {"method": "r²SCAN", "program": "dft", "energy_above_hull_meV_per_atom": 46, "band_gap_eV": 4.61, "magnetic_order": "none"}, "notes_on_the_results": {"notes": ["Spin–orbit coupling doesn't change the gap in r²SCAN on this structure, and so is taken not to change HSE06's."]}, "run_times": {"this_property": ["HSE06 single point with band energies (64 atoms, 3×3×3 k-mesh, bands at 5 k-points): 75 s on 32 vCPUs (Intel Xeon).", "r²SCAN+SOC single point with band energies (64 atoms, 3×3×3 k-mesh, with a search for the band edges over many further k-points): 1.7 min on 16 vCPUs (Intel Xeon).", "Together these used 68 vCPU-minutes.", "Of these, the runs added for a study of the band edges with spin–orbit coupling (methods run: r²SCAN+SOC) used 28 vCPU-minutes.", "A calculation may also rest on runs that weren't added for it."]}}